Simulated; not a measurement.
{"formula": "C4H8N2O3", "space_group": "P2_1/c", "property": "vacancy", "of": {"defect": "C vacancy", "site": ["C", "4e", 0.2639, 0.6576, 0.4652], "charge": 0}, "method": {"name": "r²SCAN+rVV10 supercell, relaxed in a fixed cell", "program": "dft", "known_error": "In 25 pure metals the vacancy's energy was 0.3 eV from the measured one on average and up to 1.1 eV off, and five vacancies other than O's in compounds with a gap were 0.2 to 1.1 eV too low; no alloy or metallic compound was checked, and of magnetic compounds only two oxides, whose O vacancies were 0.3 and 0.9 eV too high."}, "notes": ["It is in a supercell of 136 atoms that repeats every 9.5 Å.", "Only the neutral defect was calculated, though in a crystal with a gap a charged one may cost less.", "An element's sites are numbered in the order in which the structure lists them.", "The remaining notes are on the crystal's structure and ground state.", "In a crystal of molecules, the gap in r²SCAN+rVV10 was typically 35 to 45% narrower than by G₀W₀ in our tests."], "caution": "Some of these results are doubtful; see the notes after them.", "values": {"formation_energy_with_its_atom_put_in_its_element_eV": 0.09, "the_same_with_no_atom_moved_eV": 8.3, "element_as": "graphite (space group P6_3/mmc)", "change_of_net_moment_muB": 0.0}, "structure": {"cell": {"a": 7.757, "b": 9.461, "c": 7.675, "beta": 104.43}, "sites": [["C", "4e", 0.0144, 0.1692, 0.2617], ["C", "4e", 0.1562, 0.092, 0.4002], ["C", "4e", 0.2639, 0.6576, 0.4652], ["C", "4e", 0.362, 0.5556, 0.609], ["H", "4e", 0.1101, 0.0161, 0.8351], ["H", "4e", 0.1188, 0.0969, 0.5284], ["H", "4e", 0.1697, 0.518, 0.8638], ["H", "4e", 0.2146, 0.7456, 0.5313], ["H", "4e", 0.3124, 0.227, 0.9417], ["H", "4e", 0.3722, 0.1494, 0.3073], ["H", "4e", 0.3596, 0.7012, 0.3958], ["H", "4e", 0.4173, 0.1292, 0.5376], ["O", "4e", 0.0204, 0.2002, 0.7502], ["O", "4e", 0.3277, 0.0743, 0.0885], ["O", "4e", 0.4715, 0.6105, 0.7397], ["N", "4e", 0.1172, 0.5916, 0.337], ["N", "4e", 0.3277, 0.1659, 0.4228]], "relaxed_in": "r²SCAN+rVV10", "starting_structure": "a measured one from the Crystallography Open Database"}, "ground_state": {"method": "r²SCAN+rVV10", "program": "dft", "energy_above_hull_meV_per_atom": 118, "magnetic_order": "none"}, "notes_on_the_results": {"notes": ["Of the sites that DFT relaxed, the cheapest is C3.", "Relaxing moves the nearest atoms: 2 H by between 0.04 Å inwards and 0.22 Å outwards. That counts only the distance from the site, and the whole move is up to 1.32 Å. The distances that shorten by 0.4 Å or more, to under 3.6 Å, are 1 H–N from 2.10 to 1.01 Å, 1 C–H from 2.13 to 1.11 Å, 1 C–H from 2.87 to 2.02 Å, 1 H–O from 3.15 to 2.02 Å, 1 H–O from 2.56 to 2.02 Å, 1 C–O from 3.67 to 3.18 Å and 28 more, which may include new bonds. Further out, 1 H, 1 O and 1 N move by 0.7 to 0.9 Å.", "The crystal's gap in r²SCAN+rVV10 is 4.83 eV, and the vacancy leaves no level deep in it, and no free electrons or holes. Its filled levels lie in the valence band or near it, so any electrons that it frees lie that low, which doesn't rule out a deep donor.", "A learned potential (PET-OMat) gave DFT its first guess. It also pushed the atoms around this vacancy to look for other minima, and the lowest that it reached in that way led DFT to the form that counts. Such a search can miss a still lower one. Also relaxed: C3 from the undistorted crystal, 2.16 eV higher (its largest move is H's 1.96 Å, its shortest new contact is H–H at 0.75 Å and its highest filled level lies about 0.8 eV above the valence band). Further sites were relaxed only with that potential, which puts C1, C2 and C4 higher, though it can misrank them.", "The crystal lies above a mixture that has elemental C, so C's chemical potential in it may be above the element's, which would raise the energy by as much.", "The remaining notes are on the crystal's structure and ground state.", "Its volume ends 6% smaller than in the measured structure from which it began. The calculation leaves out thermal and zero-point expansion.", "Another structure of this formula, a measured one (COD 2215317) in space group P2_1, made of separate C₄H₈O₃N₂ molecules whose atoms are bonded differently, lies 23 meV per atom below the crystal."]}, "run_times": {"this_property": ["The learned potential PET-OMat, relaxations of a supercell with a vacancy (135 atoms, 4 defect positions): 12 min on 16 vCPUs (Intel Xeon).", "r²SCAN+rVV10 relaxation in a fixed cell, 3 runs (4 k-points): from 25 s (136 atoms, 7 steps) to 63 s (135 atoms, 19 steps) on 16 vCPUs (AMD EPYC), summing to 2.0 min.", "r²SCAN+rVV10 single point, 8 runs: from 5 s (68 atoms, 8 k-points) to 42 s (135 atoms, 18 k-points) on 16 vCPUs (AMD EPYC), summing to 2.8 min.", "r²SCAN+rVV10 single point, 2 runs (135 atoms, 4 k-points, spin-polarised): 79 s to 3.6 min each on 4 vCPUs (Intel Xeon).", "Together these used 4.9 vCPU-hours.", "Its runs, timed or not, include those on the perfect crystal, but not any shared ones behind its element's energy."]}}